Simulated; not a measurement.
{"formula": "ScFeRu2C", "space_group": "P4/mmm", "property": "magnetic ground state among collinear orders", "method": {"name": "r²SCAN", "program": "dft", "known_error": "On metals of V to Ni other than oxides and halides in our tests, it told rightly whether a magnet has a net moment or is an antiferromagnet in 82 of 96, made strong magnets' net moments 14% too large on average, and gave moments to 13 of 22 that have no magnetic order. Its competing phases and elements may have used any of our builds. Put on one zero, their energies agreed within 0.13 meV per atom in nine of ten, but about one magnetic run in fifty ended in another state."}, "notes": ["The moments are spins alone, and a site's is that within a sphere whose radius is about 0.4 of its atom's shortest bond.", "r²SCAN puts the magnetic metals Cr, Fe and Co too low in energy beside many of their compounds, so one that has been made can seem unstable, most of all where that element is among its competing phases.", "Plain r²SCAN's moments in the antiferromagnetic metals that we tested were about right where the measured ones are large, but 1 to 2 μB too high where those are about 2 μB or less. Plain r²SCAN also gives moments, small or large, to many metals that have no magnetic order."], "caution": "Some of these results are doubtful; see the notes after them.", "structure": {"cell": {"a": 4.113, "c": 3.82}, "sites": [["Sc", "1a", 0, 0, 0], ["Fe", "1c", 0.5, 0.5, 0], ["Ru", "2e", 0, 0.5, 0.5], ["C", "1d", 0.5, 0.5, 0.5]], "relaxed_in": "r²SCAN", "starting_structure": "a calculated one from the Alexandria database"}, "values": {"magnetic_order": "antiferromagnetic", "kind_of_order_is_decided_in_this_method": true, "net_moment_μB_per_formula_unit": 0.0, "site_moments_μB": {"Fe": [2.37, -2.37]}, "list_of_orders": [{"order": "the ground state's order (spins opposed in none of the Fe–Fe pairs at 3.85 Å and all at 4.11 Å)", "energy_meV_per_magnetic_atom": -207}, {"order": "spins opposed in all of the Fe–Fe pairs at 3.85 Å and none at 4.11 Å", "energy_meV_per_magnetic_atom": -138}, {"order": "spins opposed in none of the Fe–Fe pairs at 3.85 Å and half at 4.11 Å", "energy_meV_per_magnetic_atom": -89}, {"order": "spins opposed in all of the Fe–Fe pairs at 3.85 Å and half at 4.11 Å", "energy_meV_per_magnetic_atom": -83}, {"order": "parallel spins", "energy_meV_per_magnetic_atom": 0}]}, "ground_state": {"method": "r²SCAN", "program": "dft", "energy_above_hull_meV_per_atom": 38}, "notes_on_the_results": {"notes": ["By their coarse meshes of k-points, the list's energies can be several meV off.", "Spins are parallel out to 3.82 Å, and opposed in all of the Fe–Fe pairs at 4.11 Å and in all at 5.61 Å. The spins form alternating (110) layers, 2.9 Å apart.", "This is the lowest state found from eight collinear starts. The list's distances and energies, per Fe, are from rougher runs with fewer k-points, on the structure relaxed from parallel spins. With the two compared states relaxed and with the full k-points, this state lies 208 meV per Fe below parallel spins. The list leaves out further states, from −59 up."]}}